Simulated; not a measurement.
{"formula": "PrFe4P12", "space_group": "Im-3", "property": "the elastic constants, and the bulk, shear and Young's moduli, in a hybrid", "method": {"name": "small strains in a hybrid, starting from the crystal as relaxed in PBE0", "program": "dft", "run_in": "PBE0", "in_general": "The crystal is strained slightly along each independent direction, in the hybrid that relaxed it and its own magnetic order. Each cell's atoms are relaxed on a coarse k-mesh, and r²SCAN's change of stress on a fine one corrects for that, except in a magnetic or correlated insulator, or where a strain nearly closes r²SCAN's gap. The moduli are Hill's means at 0 K. The DFT code relaxes the crystal and each strained cell's atoms, and gives the stresses. Our own scripts combine them and fit the constants.", "caveats": ["The DFT code strained the relaxed crystal in PBE0. Its largest moment is 0.10 μB. Its stresses are corrected for a coarse k-mesh by runs of r²SCAN.", "Those differ slightly, which adds to the error of any difference between the runs, and can by itself fail a check.", "Our PAW files hold the 4f electrons of Pr in the core, as those of a trivalent ion, so its 4f moments and levels are left out unless a method treats that shell by name."]}, "caution": "Some of these results are doubtful; see the notes after them.", "values": {"bulk_modulus_in_GPa": 168, "shear_modulus_in_GPa": 132, "Young's_modulus_in_GPa": 314}, "structure": {"cell": {"a": 7.748}, "sites": [["Pr", "2a", 0, 0, 0], ["Fe", "8c", 0.25, 0.25, 0.25], ["P", "24g", 0, 0.1496, 0.355]], "relaxed_in": "PBE0", "starting_structure": "a measured one from the Crystallography Open Database"}, "notes_on_the_results": {"notes": ["The DFT code strained the relaxed crystal in PBE0. Its largest moment is 0.10 μB. Its stresses are corrected for a coarse k-mesh by runs of r²SCAN. r²SCAN has next to no gap there, so that correction is rough. With unscreened exchange a metal's shear constants may be further off.", "Elastic constants in GPa (atoms relaxed under strains of about 2%): C₁₁ = 354, C₁₂ = 75.7, C₄₄ = 128.", "A polycrystal, by Hill's mean: bulk modulus 168 GPa, shear modulus 132 GPa, Young's modulus 314 GPa, Poisson's ratio 0.19.", "With 64 k-points on the coarse mesh in place of 32, the bulk and shear moduli are 167 and 132 GPa, and single strains' stiffnesses move by up to 2%.", "Held at the hybrid's lattice and not its own, and with its atoms relaxed, r²SCAN gives a bulk modulus of 179 GPa and a shear modulus of 135 GPa."], "on_the_method": {"caveats": ["r²SCAN has next to no gap there, so that correction is rough. With unscreened exchange a metal's shear constants may be further off.", "With 64 k-points on the coarse mesh in place of 32, the bulk and shear moduli are 167 and 132 GPa, and single strains' stiffnesses move by up to 2%."]}}, "run_times": {"this_calculation": ["r²SCAN relaxation in a fixed cell for the elastic constants, 5 runs (17 atoms, 9×9×9 k-mesh, spin-polarised): from 97 s (4 steps) to 14 min (5 steps) on 16 vCPUs, summing to 34 min.", "PBE0 relaxation in a fixed cell for the elastic constants, 4 runs (17 atoms, 32 k-points, spin-polarised): from 4.2 min (3 steps) to 14 min (6 steps) on 16 vCPUs, summing to 38 min.", "r²SCAN single point for the elastic constants, 8 runs (17 atoms): from 16 s (32 k-points) to 39 s (4×4×4 k-mesh, spin-polarised) on 4 vCPUs (Intel Xeon), summing to 3.5 min.", "r²SCAN single point for the elastic constants, 4 runs (17 atoms, 9×9×9 k-mesh): from 19 s to 6.0 min (spin-polarised) on 16 vCPUs, summing to 9.3 min.", "PBE0 single point for the elastic constants, 2 runs (17 atoms, 4×4×4 k-mesh): 2.6 min and 12 min (spin-polarised) on 16 vCPUs.", "Together these used 26 vCPU-hours."]}}